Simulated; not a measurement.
{"material": "perovskite CaTiO₃ with 1 Na for Ca and 1 Nb for Ti in 8 formula units, with its cations in a quasi-random order, stress-free", "wanted": "its permittivity, soft modes and gap, as a capacitor's dielectric", "series": ["perovskite ATiO₃ with 1 Na for A and 1 Nb for Ti in 8 formula units, with its cations in a quasi-random order, stress-free: A changes", "perovskite CaTiO₃ with 1 Na for Ca and 1 M for Ti in 8 formula units, with its cations in a quasi-random order, stress-free: M changes", "perovskite CaTiO₃ with 1 Na for Ca in 8 formula units, made neutral, with its cations in a quasi-random order, stress-free: what makes it neutral changes", "perovskite CaTiO₃ with 1 M for Ca and 1 Nb for Ti in 8 formula units, with its cations in a quasi-random order, stress-free: M changes", "perovskite CaTiO₃ with n times 1 Na for Ca and 1 Nb for Ti, with its cations in a quasi-random order, stress-free: the share changes"], "method": "Plane-wave PAW DFT in VASP 6.6.1 (a patched build, r10), at 0 K and without spin, in a neutral periodic cell, Ca₇NaTi₇NbO₂₄. It has a cutoff of 600 eV, mostly the GW potentials, a correction for Pulay stress, and 8 k-points, moved a quarter of a step off Γ. Its cations' order is the one in that cell whose pair correlations are nearest to a random alloy's. The learned potential PET-MAD searched for distortions from 34 shaken starts, and PBEsol relaxed its lowest 3 minima and went on from the lowest. Each functional relaxed the atoms and the lattice itself, and went on downhill wherever a vibration at Γ was unstable, alone or with a strain, whose stiffness was taken from the learned potential. So only distortions with this cell's period were tried. Force constants are by central differences: along all 117 directions in PBEsol, and along the soft and polar ones (24 in r²SCAN+rVV10 and 26 in the LDA) in the others, with PBEsol's between the rest. Optical permittivities and Born charges are by perturbation theory, which VASP doesn't have for meta-GGAs. So each permittivity that is labelled r²SCAN+rVV10 has that functional's structure and forces, but PBEsol's optical part and Born charges on that structure. For fields of 1 MV/cm, the atoms are relaxed at fixed strain under the field's forces on their zero-field Born charges, with the symmetry that the field leaves. Gaps are on a finer mesh through Γ. A hybrid's is for the r²SCAN+rVV10 structure, as PBEsol's gap there plus the hybrid's change from it on a coarse mesh. The dielectric-dependent hybrid is PBE0 with its share of exact exchange set to 1 over PBEsol's mean optical permittivity there. In r²SCAN+rVV10 the force on an atom of Na has a numerical ripple as it crosses the real-space grid. That was measured by sliding the whole crystal rigidly, at one k-point, and taken off the force constants, though some of it remains in the structure and in the values in a field. ", "definitions": "Permittivities are relative and at fixed strain, for one domain with classical ions at 0 K, and have no part from moving walls, hopping defects or carriers. a, b and c are the conventional axes of the ideal perovskite structure, as this cell deforms them. Where it shears them, values along a, b and c are along the three perpendicular directions that lie nearest to them. A mean is a third of the trace. A numerical range is for every force constant being 0.1 eV/Å² stiffer or softer, and a permittivity is given as over a value where a direction that carries a dipole is too flat to resolve. The permittivity between two fields is the change in electric displacement over the change in field, each applied to the relaxed cell. An axis's soft mode is the lowest transverse vibration that gives at least a tenth of the ions' permittivity along it, or else the one that gives most. Where several give about a tenth, a slight change in the forces can change which that is. A negative frequency is an imaginary one. A polar distortion is one that allows a polarisation which the ions on their ideal sites wouldn't, and may be only a dopant's off-centring. Shifts are from the nearest ideal sites, less the anions' mean shift. Their polarisation has no part from the electrons, and includes that of the atoms that move around a dopant or vacancy, which isn't ferroelectricity. Space groups hold within 0.012 Å, and coordinations are Hoppe's effective ones. A cell's framework is the bonds of the cations on Ti's sites, up to 1.3 times each one's mean length. The cell counts as its phase while it keeps most of the ideal framework's bonds, gains few others, and keeps roughly its shape, so it may be tilted, distorted, or rebuilt around a dopant.", "known_errors": ["Against measurements, where the first method is judged by marks that were set beforehand. In these checks alone, a cell with any polar distortion counts as having a 1/ε of 0, since none of the measured crystals is ferroelectric.", "1/ε of titanates and KTaO₃ at room temperature, in r²SCAN+rVV10, PBEsol and the LDA: 5 values are off by a mean 46%, 61% and 32%, or with signs −43%, −61% and −12% (mark 20%). That misses. Scored again afterwards, with each polar cell's own permittivity: 5 values are off by a mean 36%, 42% and 32%, or with signs −33%, −41% and −12%.", "1/ε of rutile, titanates and BaZrO₃ under 50 K, in r²SCAN+rVV10, PBEsol and the LDA: 6 values are off by a mean 32%, 49% and 31%, or with signs −27%, −49% and −2.7% (mark 20%). That misses.", "1/ε between undoped oxides or their axes, in r²SCAN+rVV10, PBEsol and the LDA: 20 changes are off by 23%, 24% and 26% of their mean size (mark 50%); the sign is right in 20, 20 and 20 of 20 (mark 80%). That passes. Scored again afterwards, with each polar cell's own permittivity: 20 changes are off by 24%, 26% and 26% of their mean size; the sign is right in 20, 19 and 20 of 20.", "1/ε with doping or alloying, in rutile, perovskites and MgO, where Al in rutile has only a sign, in r²SCAN+rVV10, PBEsol and the LDA: 7 changes are off by 132%, 122% and 136% of their mean size (mark 50%); the sign is right in 8, 5 and 7 of 10 (mark 80%). That misses. Scored again afterwards, with each polar cell's own permittivity: 7 changes are off by 62%, 72% and 63% of their mean size; the sign is right in 8, 6 and 7 of 10.", "Whether a crystal, alloy or strained film is ferroelectric when cold, in r²SCAN+rVV10, PBEsol and the LDA: it's right in 17, 15 and 17 of 19 (mark 80%). That passes.", "SrTiO₃'s permittivity between ±1 MV/cm at room temperature, from a fit that is probably extrapolated, and which of two directions in rutile a field lowers more, in r²SCAN+rVV10, PBEsol and the LDA: 1 value is off by 39%, 54% and 17%, or with signs 39%, 54% and 17% (mark 30%); the sign is right in 1, 1 and 1 of 1 (mark 100%). That misses.", "Undoped oxides' soft modes at room temperature, in r²SCAN+rVV10, PBEsol and the LDA: 11 values are off by a mean 17%, 27% and 15%, or with signs −14%, −27% and −9% (mark 15%). That misses.", "Undoped oxides' lattice constants at room temperature, in r²SCAN+rVV10, PBEsol and the LDA: 12 values are off by a mean 0.2%, 0.3% and 1.2%, or with signs −0.2%, −0.3% and −1.2% (mark 0.5%). That passes.", "Undoped oxides' optical permittivity, which for the first method is PBEsol's on its structure, in r²SCAN+rVV10, PBEsol and the LDA: 7 values are off by a mean 15%, 16% and 15%, or with signs 15%, 16% and 15% (mark 10%). That misses.", "Undoped oxides' gaps, mostly optical ones, in HSE06, the dielectric-dependent hybrid, r²SCAN+rVV10, PBEsol and the LDA: 18 values are off by a mean 8%, 6%, 29%, 42% and 40%, or with signs −2.6%, 3.0%, −29%, −42% and −40% (mark 10%); 11 changes are off by 38%, 20%, 38%, 48% and 43% of their mean size (mark 50%); the sign is right in 10, 11, 10, 9 and 10 of 11 (mark 80%). That passes.", "Undoped CaTiO₃'s permittivity in r²SCAN+rVV10 is about 290 to 590 along its axes, against a measured 170 at room temperature (quoted by Železný and others).", "A ferroelectric cell's permittivity is that of one frozen domain. So a dopant or strain that makes it more polar can lower it here, and yet raise it at room temperature, by bringing the Curie point nearer. No such permittivity has a check against measurements.", "A finer k-mesh moved a soft mode's force constant by up to 0.1 eV/Å² in rutile, anatase and SrTiO₃, which is about 3% of a permittivity of 100, and 30% of one of 1,000. Equivalent axes can differ by as much. Four cases were repeated whole on finer meshes, which moved their gaps by under 1%.", "In the first 63 repeats in Quantum ESPRESSO, with other potentials, PBEsol's 1/ε differed by a median 3%. Soft crystals differed more: KTaO₃'s permittivity was about 330 here and 2,500 there, and BaO's 109 and 75.", "A doped cell is one arrangement, and not an average over them. So the arrangement, and the cell's shape, can decide the sign of a change, and of a trend with the share.", "The learned potential slightly favours polar forms. Of the first 135 cells that were searched again from another seed, two ended lower, by 1 and 4 meV per formula unit. "], "doubts": ["Some of these results are doubtful; see the notes after them."], "static_permittivity_along_a_b_c": {"r²SCAN+rVV10": [89.8, 169, 348], "PBEsol": [83.9, 186, 373], "LDA": [100, 151, 235]}, "mean_static_permittivity": {"r²SCAN+rVV10": 202, "PBEsol": 214, "LDA": 162}, "principal_static_permittivities": {"r²SCAN+rVV10": [88.9, 168, 349], "PBEsol": [82.1, 186, 375], "LDA": [99.9, 150, 236]}, "optical_permittivity_along_a_b_c": {"PBEsol on the r²SCAN+rVV10 structure": [6.03, 6.15, 6.1], "PBEsol": [5.99, 6.12, 6.08], "LDA": [6.17, 6.22, 6.16]}, "along c (the most polarisable axis in PBEsol)": {"static_permittivity's_numerical_range": {"r²SCAN+rVV10": [298, 421], "PBEsol": [316, 461], "LDA": [211, 267]}, "permittivity_between_fields_of_±1_MV_per_cm": {"r²SCAN+rVV10": 162, "PBEsol": 172, "LDA": 136}, "polarisation_gained_in_each_field_uC_per_cm2": {"r²SCAN+rVV10": [12.15, 16.38], "PBEsol": [11.99, 18.22], "LDA": [11.49, 12.48]}, "energy_stored_in_each_field_J_per_cm3": {"r²SCAN+rVV10": [4.79, 5.51], "PBEsol": [4.67, 5.31], "LDA": [4.72, 5.08]}}, "soft_mode_along_a_b_c_per_cm": {"r²SCAN+rVV10": [98, 100, 60], "PBEsol": [101, 67, 59], "LDA": [127, 88, 65]}, "its_share_of_the_ions'_permittivity": {"r²SCAN+rVV10": [0.13, 0.36, 0.62], "PBEsol": [0.1, 0.13, 0.74], "LDA": [0.19, 0.22, 0.48]}, "the_cell's_lowest_and_highest_optical_vibration_per_cm": {"PBEsol": [59, 826]}, "gap_eV": {"r²SCAN+rVV10": 2.82, "PBEsol": 2.45, "LDA": 2.44, "HSE06": 3.97, "dielectric-dependent hybrid": 3.93}, "dielectric-dependent_hybrid's_share_of_exact_exchange": 0.164, "space_group": {"r²SCAN+rVV10": "P1, with a polar distortion", "PBEsol": "P1, with a polar distortion", "LDA": "P1, with a polar distortion"}, "a_b_c_A": {"r²SCAN+rVV10": [3.83, 3.813, 3.818], "PBEsol": [3.83, 3.808, 3.814], "LDA": [3.785, 3.77, 3.78]}, "angles_deg": {"r²SCAN+rVV10": [90.0, 91.0, 90.0], "PBEsol": [90.0, 91.1, 90.0], "LDA": [90.0, 91.2, 90.0]}, "volume_per_formula_unit_A3": {"r²SCAN+rVV10": 55.76, "PBEsol": 55.63, "LDA": 53.93}, "mean_polar_shift_of_Ti_along_a_b_c_A": {"r²SCAN+rVV10": [-0.073, 0.017, 0.012], "PBEsol": [-0.08, 0.02, 0.017], "LDA": [-0.053, 0.009, 0.005]}, "polarisation_of_the_ions'_shifts_by_formal_charges_uC_per_cm2": {"r²SCAN+rVV10": 12.0, "PBEsol": 13.2, "LDA": 9.2}, "mean_angle_at_the_anions_that_join_octahedra_deg": {"r²SCAN+rVV10": 154.0, "PBEsol": 153.7, "LDA": 153.0}, "what_explains_them_in_r²SCAN+rVV10": {"by_element": {"Ca": {"mean_bond_A": 2.461, "shortest_bond_A": 2.316, "coordination": 7.7, "largest_shift_A": 0.32, "mean_PBEsol_born_charge_along_a_b_c_e": [2.48, 2.41, 2.42]}, "Na": {"mean_bond_A": 2.512, "shortest_bond_A": 2.311, "coordination": 7.3, "largest_shift_A": 0.1, "mean_PBEsol_born_charge_along_a_b_c_e": [1.06, 1.11, 1.16]}, "Ti": {"mean_bond_A": 1.95, "shortest_bond_A": 1.843, "coordination": 5.9, "largest_shift_A": 0.11, "mean_PBEsol_born_charge_along_a_b_c_e": [6.65, 6.94, 6.84]}, "Nb": {"mean_bond_A": 1.972, "shortest_bond_A": 1.938, "coordination": 5.9, "largest_shift_A": 0.07, "mean_PBEsol_born_charge_along_a_b_c_e": [7.83, 7.89, 7.71]}, "O": {"largest_shift_A": 0.5, "mean_PBEsol_born_charge_along_a_b_c_e": [-3.03, -3.1, -3.07]}}, "framework's_bonds": {"ideal": 48, "lost": 0, "new": 0}, "valence_edge": {"over_the_mean_potential_at_the_oxygen_cores_eV": 121.95, "elements'_shares": {"O": 0.95}}, "conduction_edge": {"over_the_mean_potential_at_the_oxygen_cores_eV": 124.77, "elements'_shares": {"Ti": 0.79, "Nb": 0.14, "O": 0.05}}}, "changes": {"from": "perovskite CaTiO₃, stress-free", "1000 over the mean static permittivity": {"r²SCAN+rVV10": 2.9, "PBEsol": 4.5, "LDA": 1.0, "methods_agree_on_the_sign": "yes", "note": "In PBEsol this change is only an estimate, since a direction in the cell that it's compared with is too flat to resolve. With a force constant of 0.02 eV/Å² there, 1000 over that cell's permittivity is 0.2, but it could be from 0 to 0.9."}, "the permittivity between fields of ±1 MV/cm along the most polarisable axis": {"r²SCAN+rVV10": -29.0, "PBEsol": -36.0, "LDA": -13.0, "methods_agree_on_the_sign": "yes"}, "the gap, in eV": {"r²SCAN+rVV10": -0.02, "PBEsol": 0.02, "LDA": 0.02, "HSE06": 0.0, "dielectric-dependent hybrid": 0.07, "methods_agree_on_the_sign": "too close to tell"}}, "a_further_search": "A search three times as long as the first, from another seed, ended no more than 0.5 meV per formula unit lower in PBEsol.", "r²SCAN+rVV10_structure": {"cell_A": [[7.66, 0.0, -0.066], [0.0, 7.626, 0.001], [-0.066, 0.001, 7.636]], "fractional_positions": {"Ca": "0.0105 0.0034 0.9678; 0.9780 0.4956 0.0217; 0.9686 0.4960 0.5218; 0.5230 0.0037 0.9812; 0.5231 0.0073 0.4797; 0.4745 0.4946 0.0133; 0.4861 0.4964 0.5300", "Na": "0.0090 0.0080 0.4917", "Ti": "0.2408 0.2525 0.2565; 0.2432 0.2481 0.7486; 0.2398 0.7515 0.7466; 0.7427 0.2530 0.2482; 0.7465 0.2498 0.7516; 0.7498 0.7571 0.2517; 0.7425 0.7484 0.7526", "Nb": "0.2462 0.7533 0.2535", "O": "0.2151 0.2931 0.9991; 0.0046 0.2981 0.2862; 0.2007 0.0005 0.2138; 0.2971 0.2139 0.4984; 0.0021 0.2170 0.7144; 0.2784 0.9993 0.7988; 0.2099 0.7052 0.9984; 0.0028 0.6981 0.2913; 0.3072 0.4993 0.2795; 0.3047 0.7889 0.5005; 0.0036 0.7839 0.7096; 0.2252 0.5010 0.6984; 0.7926 0.2120 0.0002; 0.5031 0.2065 0.2101; 0.7797 0.9970 0.2914; 0.7123 0.2862 0.4996; 0.5035 0.2868 0.7891; 0.7066 0.9991 0.7263; 0.7979 0.7849 0.0010; 0.5022 0.7925 0.2044; 0.7189 0.4981 0.2029; 0.7094 0.7101 0.4989; 0.5040 0.7109 0.7943; 0.7941 0.4990 0.7772"}}, "notes_on_the_results": {"doubts": ["In r²SCAN+rVV10 and PBEsol a field of 1 MV/cm seems to switch the cell to another polarisation or form, which may even lie slightly lower, so the permittivity between the fields includes that jump, and may not be reversible.", "In r²SCAN+rVV10, PBEsol and the LDA the cell is polar, so its permittivity may be a frozen ferroelectric's, and far from that at room temperature."]}, "run_times": ["a search with the learned potential PET-MAD, 4 runs (20 to 40 atoms): 82 to 330 s each on 16 vCPUs (AMD EPYC).", "PBEsol relaxation in VASP, 9 runs (40 atoms): 179 to 421 s each on 32 vCPUs (AMD EPYC, Intel Xeon).", "PBEsol forces on displaced atoms in VASP, 13 runs (40 atoms): 1,125 to 1,964 s each on 32 vCPUs (AMD EPYC, Intel Xeon).", "r²SCAN+rVV10 relaxation in VASP, 2 runs (40 atoms): 748 to 1,220 s each on 32 vCPUs (AMD EPYC, Intel Xeon).", "PBEsol permittivity and Born charges by perturbation theory in VASP, 2 runs (40 atoms): 1,268 to 1,709 s each on 32 vCPUs (AMD EPYC).", "r²SCAN+rVV10 forces on displaced atoms in VASP, 10 runs (40 atoms): 771 to 1,393 s each on 32 vCPUs (AMD EPYC, Intel Xeon).", "r²SCAN+rVV10 forces on a crystal that slides across the grid in VASP, 4 runs (20 to 40 atoms): 368 to 1,716 s each on 16 vCPUs (Intel Xeon).", "r²SCAN+rVV10 relaxation under constant forces in VASP, 6 runs (40 atoms): 643 to 1,738 s each on 32 vCPUs (AMD EPYC, Intel Xeon).", "r²SCAN+rVV10 levels on a fine mesh in VASP (40 atoms): 754 s on 32 vCPUs (AMD EPYC).", "PBEsol relaxation under constant forces in VASP, 2 runs (40 atoms): 507 to 739 s each on 32 vCPUs (AMD EPYC, Intel Xeon).", "PBEsol levels on a fine mesh in VASP, 2 runs (40 atoms): 613 to 626 s each on 32 vCPUs (AMD EPYC).", "LDA relaxation in VASP (40 atoms): 608 s on 32 vCPUs (AMD EPYC).", "LDA forces on displaced atoms in VASP, 6 runs (40 atoms): 320 to 1,134 s each on 32 vCPUs (AMD EPYC, Intel Xeon).", "LDA permittivity and Born charges by perturbation theory in VASP (40 atoms): 1,813 s on 32 vCPUs (Intel Xeon).", "LDA relaxation under constant forces in VASP, 2 runs (40 atoms): 418 to 690 s each on 32 vCPUs (AMD EPYC, Intel Xeon).", "LDA levels on a fine mesh in VASP (40 atoms): 530 s on 32 vCPUs (AMD EPYC).", "HSE06 single point in VASP, 3 runs (20 to 40 atoms): 344 to 901 s each on 32 vCPUs (AMD EPYC).", "dielectric-dependent hybrid single point in VASP (40 atoms): 613 s on 32 vCPUs (Intel Xeon).", "PBEsol relaxation in VASP, 6 runs (20 atoms): 103 to 179 s each on 16 vCPUs (AMD EPYC, Intel Xeon).", "PBEsol forces on displaced atoms in VASP, 4 runs (20 atoms): 582 to 839 s each on 16 vCPUs (AMD EPYC).", "r²SCAN+rVV10 relaxation in VASP, 3 runs (20 atoms): 574 to 1,272 s each on 16 vCPUs (AMD EPYC).", "PBEsol permittivity and Born charges by perturbation theory in VASP, 2 runs (20 atoms): 672 to 872 s each on 16 vCPUs (AMD EPYC).", "r²SCAN+rVV10 forces on displaced atoms in VASP, 7 runs (20 atoms): 474 to 1,066 s each on 16 vCPUs (AMD EPYC, Intel Xeon).", "LDA relaxation in VASP, 2 runs (20 atoms): 141 to 279 s each on 16 vCPUs (AMD EPYC).", "LDA forces on displaced atoms in VASP, 3 runs (20 atoms): 151 to 623 s each on 16 vCPUs (AMD EPYC).", "PBEsol levels on a fine mesh in VASP, 2 runs (20 atoms): 107 to 190 s each on 16 vCPUs (AMD EPYC, Intel Xeon)."]}